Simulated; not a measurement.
{"formula": "Sr6N2Te3", "space_group": "I4/mmm", "property": "relaxed structure and formation energy", "method": {"name": "r²SCAN+rVV10", "program": "dft", "known_error": "On compounds with a large volume per atom in our tests, it missed measured formation enthalpies by 0.06 eV per atom and volumes by 1.7% on average. Its competing phases and elements may have used any of our builds. Put on one zero, their energies agreed within 0.13 meV per atom in nine of ten, but about one magnetic run in fifty ended in another state."}, "notes": ["A learned potential took the relaxation's first steps, and DFT finished it. No distortion of lower symmetry was looked for, except any that an order of spins or orbitals brings, so the crystal may be unstable against one.", "The values with spin–orbit coupling rest on a further run, with no atom moved. All the others leave it out.", "The hull is built from a list of measured and predicted phases of these elements, in the same method. Most of those were relaxed by a learned potential and then loosely by DFT, which in a few left the potential's cell as it was.", "A label such as Sr1 counts that element's sites, in the structure's order.", "Without spin–orbit coupling, a narrow gap in r²SCAN+rVV10 of a compound of Sb, Te, Hg or Tl can be too wide as well as too narrow."], "values": {"formation_energy_eV_per_atom": -1.451, "energy_above_hull_meV_per_atom": 70, "cohesive_energy_eV_per_atom": 4.07, "band_gap_eV": 1.06, "gap_is_direct": true, "least_direct_gap_eV": 1.06, "density_g_per_cm3": 4.64, "volume_Å3_per_atom": 30.49, "magnetic_order": "none", "formation_energy_with_spin_orbit_eV_per_atom": -1.446, "band_gap_with_spin_orbit_eV": 1.04, "least_direct_gap_with_spin_orbit_eV": 1.04, "dimensions_of_bonding": 3, "is_polar": false, "nearest_neighbours_Å": {"Sr–N": 2.34, "Sr–Te": 3.38}, "neighbours": {"Sr1": "1 N at 2.34 Å and 5 Te (1 at 3.43 and 4 at 3.56 Å) [SrNTe₅ octahedron, uneven bonds, angles 84 to 96°]", "Sr2": "2 N at 2.56 Å (157° apart), 4 Te (2 at 3.38 and 2 at 3.54 Å) and 4 Sr at 3.55 Å [SrN₂Te₄ octahedron, angles 82 to 98°]", "N": "5 Sr (1 at 2.34 and 4 at 2.56 Å)", "Te1": "8 Sr at 3.38 Å", "Te2": "9 Sr (1 at 3.43, 4 at 3.54 and 4 at 3.56 Å)"}, "lowest_mixture_of_other_formulas": [{"formula": "SrTe", "space_group": "Fm-3m", "share_of_atoms": 0.545, "formation_energy_eV_per_atom": -2.04, "structure_is_from": "the Materials Project"}, {"formula": "Sr2N", "space_group": "R-3m", "share_of_atoms": 0.273, "formation_energy_eV_per_atom": -0.724, "structure_is_from": "the Materials Project"}, {"formula": "SrN", "space_group": "C2/m", "share_of_atoms": 0.182, "formation_energy_eV_per_atom": -0.737, "structure_is_from": "the Materials Project"}], "energy_above_that_mixture_meV_per_atom": -7}, "structure": {"cell": {"a": 5.017, "c": 26.652}, "sites": [["Sr", "4e", 0, 0, 0.3079], ["Sr", "8g", 0, 0.5, 0.0852], ["N", "4e", 0, 0, 0.3957], ["Te", "2a", 0, 0, 0], ["Te", "4e", 0, 0, 0.179]], "relaxed_in": "r²SCAN+rVV10", "before_relaxation": {"source": "a calculated one from the Alexandria database", "space_group": "I4/mmm", "cell": {"a": 5.073, "c": 26.923}, "sites": [["Sr", "4e", 0, 0, 0.3082], ["Sr", "8g", 0, 0.5, 0.0854], ["N", "4e", 0, 0, 0.3958], ["Te", "2a", 0, 0, 0], ["Te", "4e", 0, 0, 0.179]]}}, "notes_on_the_results": {"notes": ["Through its 1 N and 5 Te, Sr1 shares faces with 4 Sr, edges with 8 Sr, and corners with 16 Sr (Sr–Te–Sr 125 to 169°). Through its 2 N and 4 Te, Sr2 shares faces with 6 Sr, edges with 3 Sr, and corners with 14 Sr (Sr–N/Te–Sr 117 to 180°).", "The formation energy is relative to fcc Sr (ferromagnetic in r²SCAN+rVV10, unlike the real metal; the moments lower that metal by about 8 meV per Sr atom), N₂ molecules and trigonal Te.", "The crystal lies 70 meV per atom above another structure of this formula, one built by analogy with a form of Ca₆N₂Te₃, in space group R-3c. That structure has a formation energy of −1.521 eV per atom and 29.0 Å³ per atom, and is listed with 22 atoms in its primitive cell. On its own mesh of k-points, that structure's gap is 2.1 eV in r²SCAN+rVV10.", "The relaxed crystal is itself among the listed phases, one from Alexandria.", "No moments survive from a start with parallel spins.", "The band gap is direct, at Γ."]}, "run_times": {"relaxation_and_ground_state": ["The learned potential PET-MAD, first guess at the structure, which DFT may not use (11 atoms): 12 s on 4 vCPUs (AMD EPYC).", "r²SCAN+rVV10 single point, 3 runs (11 atoms): from 9 s (25 k-points) to 14 s (128 k-points) on 4 vCPUs (AMD EPYC), summing to 33 s.", "r²SCAN+rVV10 relaxation (11 atoms, 25 k-points, 5 steps): 16 s on 4 vCPUs (AMD EPYC).", "r²SCAN+rVV10 single point with band energies, 2 runs (11 atoms, 25 k-points): 7 s (bands at 10 k-points) and 11 s (bands at 31 k-points) on 4 vCPUs (AMD EPYC).", "r²SCAN+rVV10+SOC single point with band energies (11 atoms, 25 k-points, bands at 8 k-points): 9 s on 16 vCPUs (AMD EPYC).", "Together these used 7.7 vCPU-minutes."]}}